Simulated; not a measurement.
{"material": "amorphous Ge₄₁S₅₉", "family": "selector and phase-change alloys", "design": {"base": "Ge", "second": "S", "second_percent": 59, "third": null, "third_percent": 0, "fourth": null, "fourth_percent": 0}, "nominal_atomic_percent": {"Ge": 41.0, "S": 59.0}, "method": "One cell of this glass, which learned potentials quenched from the melt and DFT then relaxed. One cell's values scatter about the glass's. The melts were cooled under a load, which was chosen to bring six trial glasses near their measured densities. So fast a quench leaves more disorder than a real glass has, and the composition may really crystallise or unmix. VASP then calculated the cells in r²SCAN+rVV10 at one k-point, without spin. A cell counts as relaxed if no force is over 0.15 eV/Å. A learned potential proposes how the ions follow a strain or a field, and directions in which it slides are pinned. That can leave one cell's modulus a fifth too high. The moduli are Voigt's averages, an upper bound. Neighbours are counted within 0.4 Å of the sum of their covalent radii but not across four-membered rings, and their means are over the atoms. The mean bond length averages each kind of bond's median. The formation energy is from the elements' crystals and molecules, whose runs had their own cutoff and k-meshes, with no correction. The electrons' responses are plain r²SCAN's. The spectrum is of independent electrons on a finer mesh, with the empty bands raised by HSE06's shift. Tauc's line is fitted where α is 100,000 to 400,000 per cm. The index is at 1550 nm, from that spectrum alone. The index leaves out the defects' absorption, below the Tauc gap or under 0.25 eV in r²SCAN. A nearly gapless cell's index can be a fifth from the others'.", "check_against_measurements": {"summary": "Against measurements on chalcogenide films and glasses, this method's mean error, and its root-mean-square error in a change, were: density 3% low and 4% (32 cases, and 1 with no value); Young's modulus 14% low and 20% (32 cases); index 7% high and 11% (18 cases); dielectric constant κ 4% high and 24% (8 cases, and 2 with no value); Tauc gap 22% low and 29% (27 cases). Over amorphous materials of all sorts, they were 1% high and 2% for 50 bond lengths, and 1% high and 13% for 53 coordination numbers. Between like materials the Tauc gap did no better than predicting no change. There were too few cases to judge dielectric constant κ. No formation energy or thermal conductivity was compared.", "properties": {"density": {"bar": "met", "least_change_taken_as_resolved": "10%"}, "Young's modulus": {"bar": "missed, with an error in a change of 20%, against a bar of 13% and 44% for predicting no change", "least_change_taken_as_resolved": "22%"}, "refractive index": {"bar": "missed, with an error in a change of 11%, against a bar of 3.5% and 22% for predicting no change", "least_change_taken_as_resolved": "13%"}, "mean bond length": {"bar": "missed, with an error in a change of 2.7% among films, against a bar of 2% and 22% for predicting no change", "least_change_taken_as_resolved": "4%"}, "mean coordination number": {"bar": "missed, with an error in a change of 13% (15% among films), against a bar of 10% and 69% for predicting no change", "least_change_taken_as_resolved": "17%"}}, "failed": {"Tauc gap, between like materials": "an error in a change of 29%, against a bar of 9% and 24% for predicting no change"}}, "atoms_in_the_cell": {"Ge": 41, "S": 59}, "density_g_per_cm3": 3.069, "youngs_modulus_gpa": 20.018, "mean_coordination": 2.76, "mean_bond_length_angstrom": 2.281, "formation_energy_ev_per_atom": -0.241, "bulk_modulus_gpa": 14.904, "shear_modulus_gpa": 7.843, "failures": [], "structure_from_the_learned_potential": {"cubic_cell_side_angstrom": 13.743, "positions_angstrom": {"Ge": [[5.491, 6.956, 6.808], [8.817, 3.906, 12.788], [1.538, 6.265, 12.641], [5.891, 3.585, 6.348], [7.098, 10.422, 13.569], [4.512, 1.428, 4.16], [3.656, 11.988, 3.359], [7.575, 6.676, 5.195], [6.364, 10.086, 2.245], [8.852, 7.24, 13.17], [1.362, 12.736, 9.773], [7.366, 0.637, 5.39], [4.371, 12.654, 11.634], [0.399, 1.602, 7.622], [9.282, 4.024, 7.359], [5.775, 2.278, 12.105], [7.851, 12.214, 10.166], [12.416, 4.619, 7.655], [11.825, 12.151, 1.916], [10.663, 0.876, 3.989], [2.865, 4.126, 13.025], [12.848, 13.636, 4.677], [10.678, 6.392, 9.747], [1.024, 4.643, 1.999], [9.829, 7.461, 6.062], [3.0, 7.233, 7.014], [2.119, 6.489, 4.793], [12.208, 12.655, 7.832], [6.401, 12.059, 5.135], [10.491, 9.701, 8.691], [2.498, 8.722, 12.05], [11.319, 3.68, 1.521], [9.336, 13.616, 0.704], [8.779, 6.031, 1.606], [3.52, 0.982, 0.474], [2.004, 10.304, 5.375], [7.317, 9.829, 8.175], [11.15, 10.126, 13.204], [0.519, 6.891, 9.592], [3.635, 8.514, 3.22], [13.455, 10.461, 12.084]], "S": [[7.967, 2.225, 11.616], [13.629, 5.561, 11.205], [0.679, 9.078, 10.374], [5.667, 1.515, 0.435], [11.845, 11.944, 5.767], [9.873, 12.642, 3.031], [4.853, 4.278, 11.91], [13.363, 2.861, 1.776], [8.558, 9.805, 10.073], [6.026, 11.12, 11.592], [9.502, 1.227, 5.821], [5.907, 12.351, 2.727], [0.721, 3.793, 7.594], [4.28, 13.248, 5.408], [4.235, 9.421, 1.337], [7.385, 7.134, 2.937], [8.528, 5.721, 11.507], [6.977, 8.316, 12.776], [1.092, 9.766, 13.635], [2.038, 9.174, 7.355], [5.036, 0.776, 10.608], [11.005, 3.567, 13.048], [12.802, 6.863, 7.876], [11.68, 9.973, 1.63], [6.588, 1.803, 3.557], [5.818, 8.292, 8.599], [2.581, 6.267, 9.019], [5.537, 4.993, 7.991], [6.533, 1.684, 7.244], [2.15, 1.971, 12.787], [13.688, 12.633, 11.482], [3.219, 11.564, 10.07], [1.394, 8.463, 3.757], [11.152, 4.364, 5.898], [10.679, 11.947, 9.205], [12.067, 1.103, 8.157], [7.71, 4.168, 0.95], [9.834, 2.254, 2.437], [0.716, 4.881, 4.197], [4.381, 9.824, 4.863], [0.883, 0.892, 5.535], [10.849, 5.679, 2.419], [11.613, 13.485, 0.187], [4.068, 6.394, 3.641], [0.486, 11.769, 7.999], [6.565, 11.895, 8.195], [0.002, 12.62, 2.912], [2.892, 0.875, 2.649], [1.866, 1.101, 9.215], [9.187, 11.39, 13.141], [9.027, 6.406, 8.008], [3.142, 4.128, 1.525], [7.656, 4.408, 5.155], [3.349, 12.58, 13.597], [3.906, 3.248, 5.299], [0.376, 6.401, 0.856], [10.844, 8.039, 12.557], [8.978, 9.693, 6.654], [11.157, 4.068, 9.406]]}}, "structure_relaxed_by_dft": {"cubic_cell_side_angstrom": 13.812, "positions_angstrom": {"Ge": [[5.571, 7.065, 6.681], [8.901, 3.919, 12.947], [1.537, 6.176, 12.575], [5.989, 3.686, 6.313], [7.08, 10.449, 13.705], [4.576, 1.487, 4.195], [3.682, 12.145, 3.386], [7.714, 6.775, 5.19], [6.288, 10.172, 2.258], [9.035, 7.328, 13.239], [1.305, 13.034, 9.984], [7.403, 0.649, 5.495], [4.339, 12.681, 11.78], [0.446, 1.527, 7.594], [9.293, 4.119, 7.445], [5.841, 2.259, 12.24], [7.771, 12.224, 10.401], [12.429, 4.507, 7.537], [11.771, 12.128, 1.998], [10.713, 0.817, 4.129], [2.942, 4.146, 13.116], [12.898, 13.57, 4.764], [11.028, 6.37, 9.754], [0.987, 4.634, 1.943], [9.921, 7.564, 6.205], [3.047, 7.221, 6.898], [2.159, 6.581, 4.66], [12.277, 12.652, 7.979], [6.42, 12.148, 5.171], [10.532, 9.813, 8.865], [2.155, 8.785, 11.849], [11.397, 3.616, 1.623], [9.239, 13.676, 0.876], [8.972, 6.125, 1.62], [3.56, 1.011, 0.518], [1.986, 10.359, 5.459], [7.357, 9.948, 8.224], [11.242, 10.398, 13.215], [0.733, 6.558, 9.497], [3.594, 8.685, 3.148], [13.288, 10.885, 11.612]], "S": [[8.037, 2.227, 11.768], [0.23, 5.029, 11.028], [0.387, 8.562, 10.294], [5.715, 1.544, 0.519], [11.929, 11.894, 5.909], [9.863, 12.665, 3.194], [4.938, 4.274, 12.017], [13.44, 2.792, 1.894], [8.515, 9.825, 10.176], [5.92, 11.061, 11.714], [9.545, 1.14, 5.986], [5.96, 12.469, 2.754], [0.664, 3.71, 7.361], [4.324, 13.377, 5.46], [4.161, 9.645, 1.286], [7.67, 7.366, 2.945], [8.737, 5.725, 11.64], [7.057, 8.301, 12.991], [0.825, 10.048, 13.282], [2.03, 9.115, 7.372], [5.097, 0.72, 10.763], [11.061, 3.417, 13.229], [12.934, 6.687, 7.856], [11.561, 9.985, 1.644], [6.684, 1.8, 3.619], [5.744, 8.485, 8.45], [2.744, 5.96, 8.734], [5.744, 5.136, 7.936], [6.525, 1.767, 7.282], [2.217, 1.994, 12.871], [13.797, 13.254, 11.696], [3.099, 11.694, 10.232], [1.375, 8.579, 3.727], [11.062, 4.378, 5.849], [10.635, 12.082, 9.307], [12.185, 1.055, 8.17], [7.83, 4.259, 1.052], [9.884, 2.301, 2.676], [0.754, 4.956, 4.15], [4.355, 9.928, 4.85], [0.94, 0.633, 5.583], [11.01, 5.666, 2.457], [11.531, 13.596, 0.373], [4.095, 6.563, 3.467], [0.454, 11.763, 8.335], [6.621, 12.02, 8.314], [13.728, 12.541, 2.984], [2.931, 0.949, 2.704], [2.036, 1.145, 9.084], [9.064, 11.509, 13.331], [9.19, 6.521, 8.169], [3.136, 4.151, 1.568], [7.722, 4.49, 5.074], [3.349, 12.671, 13.767], [3.998, 3.357, 5.276], [0.264, 6.279, 0.69], [10.894, 8.255, 12.491], [9.026, 9.811, 6.732], [11.235, 3.977, 9.345]]}}, "run_times": ["melt and quench on a learned NEP in LAMMPS, and an anneal on PET-MAD-S 1.6, 6 runs (100 atoms): 898 to 923 s each on 4 vCPUs (AMD EPYC).", "r²SCAN+rVV10 relaxation in VASP, 6 runs (100 atoms): 330 to 1,461 s each on 16 vCPUs (AMD EPYC, Intel Xeon).", "r²SCAN response to a field in VASP, 4 runs (100 atoms): 911 to 4,341 s each on 16 vCPUs (AMD EPYC, Intel Xeon).", "r²SCAN+rVV10 force constants in VASP, 4 runs (100 atoms): 446 to 691 s each on 16 vCPUs (AMD EPYC, Intel Xeon).", "r²SCAN+rVV10 elastic constants in VASP, 6 runs (100 atoms): 652 to 1,124 s each on 16 vCPUs (AMD EPYC, Intel Xeon).", "HSE06 levels in VASP, 4 runs (100 atoms): 106 to 166 s each on 16 vCPUs (AMD EPYC, Intel Xeon).", "r²SCAN optical spectrum in VASP, 4 runs (100 atoms): 377 to 471 s each on 16 vCPUs (Intel Xeon)."]}